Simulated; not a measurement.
{"formula": "Rb3Pm(BO3)2", "space_group": "P-3m1", "property": "refractive index and optical absorption", "method": {"name": "r²SCAN by independent particles, moved to HSE06's gap, without excitons, local fields, phonons or spin–orbit coupling", "program": "our DFT code", "known_error": "We have no test with 4f electrons held in the core, and in our tests on 54 other crystals with direct gaps over 1.2 eV, it missed the refractive index measured below the gap by 3% on average."}, "notes": ["The 4f electrons of Pm are held in the core, so every transition from or to them is missing, and the real crystal can absorb light below these onsets.", "The remaining notes are on the crystal's structure and ground state.", "Pm is calculated as trivalent, with its 4f electrons held in the core, so their moment and levels are left out. Its PAW file is pslibrary's, regenerated with an added f projector that was set by agreement with VASP.", "The gap in r²SCAN is usually too narrow, but the 4f levels that are left out, above all Pr's and Tb's, can really lie inside a wide gap, and make the real one narrower still."], "structure": {"cell": {"a": 5.699, "c": 7.133}, "sites": [["Rb", "1a", 0, 0, 0], ["Rb", "2d", "1/3", "2/3", 0.2481], ["Pm", "1b", 0, 0, 0.5], ["B", "2d", "1/3", "2/3", 0.6965], ["O", "6i", 0.1928, 0.8072, 0.6961]], "relaxed_in": "r²SCAN", "starting_structure": "a calculated one from the Alexandria database"}, "values": {"refractive_index_at_long_wavelengths": 1.65, "electronic_permittivity": 2.72, "refractive_index_at_589_nm": 1.67, "refractive_index_at_589_nm_by_polarisation": {"across c": 1.68, "along c": 1.64}, "birefringence_at_long_wavelengths": 0.042, "birefringence_at_589_nm": 0.045, "abbe_number": 53, "onset_of_direct_absorption_at_1_per_μm_eV": 5.5, "onset_above_band_gap_eV": 1.13, "onset_of_direct_absorption_at_10_per_μm_eV": 6.7, "direct_absorption_at_589_nm_per_μm": 0, "efficiency_of_an_ideal_solar_cell_0.5_μm_thick_by_direct_absorption_percent": 0.0}, "ground_state": {"method": "r²SCAN", "program": "our DFT code", "energy_above_hull_meV_per_atom": 0, "magnetic_order_without_4f_moments": "none"}, "notes_on_the_results": {"notes": ["Every transition is moved up by 1.05 eV, which makes the least direct gap 4.37 eV, as in HSE06. That is also its band gap.", "The transition across r²SCAN's least direct gap, at Γ, is forbidden or nearly so: its Kane energy 2|p|²/m is under 0.01 eV. The first transition at that point whose mean Kane energy is 1 eV or more lies 2.26 eV higher.", "Direct absorption that is under 1 per μm, but can still matter in a thick piece, begins at the least direct gap of 4.37 eV.", "Some polarisation reaches 1 per μm at 5.41 eV, and at 6.15 eV all of them do, a spread of 0.74 eV. By axis, it is first reached at 5.41 eV across c and 6.15 eV along c.", "Up to 11 eV, the mean ε₂, smoothed by 0.1 eV, has peaks of 2.3 at 8.1 eV and 3.7 at 10.0 eV.", "The onsets share the error of HSE06's gap. In our tests on crystals other than halides to which it gave 4 to 6 eV, HSE06 missed 14 measured band gaps by 0.4 eV on average, nearly always too narrow, and 28 edges of absorption by as much, either way."]}, "run_times": {"this_property": ["Our DFT code, HSE06 single point with band energies (12 atoms, 36 k-points, bands at 2 k-points): 47 s on 16 vCPUs (Intel Xeon).", "Our DFT code, r²SCAN single point with independent-particle optics (12 atoms, 100 k-points, 87 bands, k·p interpolation between the k-points): 48 s on 4 vCPUs (Intel Xeon).", "Our DFT code, r²SCAN single point with independent-particle optics (12 atoms, 100 k-points, 1 k-point for the optics, 26 empty bands): 9 s on 4 vCPUs (Intel Xeon).", "Together these used 16 vCPU-minutes."]}}